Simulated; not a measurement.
{"formula": "YFe4B4", "space_group": "P4_2/n", "property": "orbital make-up of the electronic states", "method": {"name": "r²SCAN, with Löwdin's projections of the states", "program": "our DFT code", "known_error": "In our tests on 61 crystals, our DFT code and VASP agreed within 0.05 eV on a centre and 1 point on a share nine times in ten, but another choice of orbitals often changes a share by 10 to 60% of itself, and typically moves a centre by 0.1 eV, or by 0.3 for an early metal's d and 0.7 for a metal's p."}, "notes": ["Our DFT code projects the states on free atoms' orbitals, made orthogonal by Löwdin's method, and our own script averages over energy, so counts and shares are approximate.", "A shell's centre is the mean energy of the middle 80% of its filled states, over all its element's atoms, and its marks are the means around their 10% and 90% points. Its count includes its share of the bonds, so a formally empty shell has one too.", "Energies are from the Fermi level, and states are counted down to −12 eV, or −17 for Y 4d and B 2p. A shell may have gaps between its marks, so its centre is a mean and needn't be a level. Weight in a distant band can pull a mark far out, and the centre too.", "Densities of states are of both spins, and are converged to about 5%, except beside narrow peaks and in dips. Those at the Fermi level are averaged over about 0.1 eV, so beside a steep edge they take in its tail.", "The rest of the states lies in shells that aren't named, such as most elements' outer s, or in no orbital, as between the atoms. Most metals' empty p shells aren't projected on, so their neighbours' counts and shares take in part of that weight.", "The d shell of Y is wide enough to take in part of the neighbours' states, so its weight in the filled states and at the Fermi level can be too high.", "The remaining notes are on the crystal's structure and ground state.", "r²SCAN puts the magnetic metals Cr, Fe and Co too low in energy beside many of their compounds, so one that has been made can seem unstable, most of all where that element is among its competing phases.", "r²SCAN can give a metal moments that are too large, or that the real one lacks, and can choose the wrong order."], "caution": "The crystal's structure or ground state is in some doubt; see the notes after the results.", "structure": {"origin_choice": 2, "cell": {"a": 6.989, "c": 3.872}, "sites": [["Y", "2a", 0.25, 0.25, 0.25], ["Fe", "8g", 0.1154, 0.6309, 0.1331], ["B", "8g", 0.0536, 0.9187, 0.138]], "relaxed_in": "r²SCAN", "starting_structure": "a calculated one from the Alexandria database"}, "values": {"filled_shells": {"Y 4d": {"electrons_per_atom": 2.0, "centre_eV": -3.57, "lower_mark_eV": -8.9, "upper_mark_eV": -0.9}, "Fe 3d": {"electrons_per_atom": 6.8, "centre_eV": -2.78, "lower_mark_eV": -5.3, "upper_mark_eV": -0.9}, "B 2p": {"electrons_per_atom": 2.7, "centre_eV": -4.32, "lower_mark_eV": -7.9, "upper_mark_eV": -1.7}}, "states_at_the_fermi_level_per_eV_per_atom": 0.39, "mean_states_per_eV_per_atom_in_ranges_from_the_fermi_level": {"−1.5 to 0 eV": 0.59, "−0.3 to 0 eV": 0.3, "0 to 0.3 eV": 0.63, "0 to 1.5 eV": 0.61}, "shares_at_the_fermi_level_percent": {"Fe 3d": 79, "B 2p": 9, "Y 4d": 8, "the rest": 4}, "states_at_the_fermi_level_per_eV_per_atom_of_its_element": {"Y 4d": 0.28, "Fe 3d": 0.69, "B 2p": 0.078}}, "ground_state": {"method": "r²SCAN", "program": "our DFT code", "energy_above_hull_meV_per_atom": 40, "magnetic_order": "antiferromagnetic"}, "notes_on_the_results": {"notes": ["Within 1.5 eV of the Fermi level the density of states, per eV and atom and averaged over about 0.1 eV, is highest (0.91) at −1.10 eV. Within 1.5 eV of the Fermi level it is lowest (0.20) at −0.35 eV.", "The remaining notes are on the crystal's structure and ground state.", "Learned potentials relaxed some other structures of this formula and put them higher, and DFT didn't calculate them, so one may still be lower."]}, "run_times": {"this_property": ["Our DFT code, r²SCAN single point with density of states (36 atoms, 6×6×6 k-mesh, 11×11×11 k-mesh for the density of states, spin-polarised): 5.2 min on 16 vCPUs (Intel Xeon)."]}}